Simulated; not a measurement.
{"property": "adsorption energy", "adsorbate": "SiMe3(OH)", "adsorbate_name": "hydroxytrimethylsilane", "adsorbate_formula": "C3H10OSi", "surface": "bare Rh(111)", "series": ["Adsorption of trimethylsilyl compounds, Me3SiX, on bare Rh(111), changing the group X", "Adsorption of SiMe3(OH) on the close-packed faces of bare metals, changing the metal"], "definition": "The energy of the slab with one adsorbate, less those of the relaxed clean slab and the free adsorbate, so that a negative one means binding. It has no zero-point, thermal or spin–orbit term.", "method": "Plane-wave PAW DFT, with a dipole correction and Gaussian smearing of 0.2 eV, extrapolated to none. r²SCAN+rVV10 relaxed the slabs at a cutoff of 570 eV with a shifted 2×2 mesh, and their energies are single points with a Γ-centred 3×3 mesh. rev-vdW-DF2 and vdW-DF2 each relaxed the lowest structure and its references again, with no search of its own (so a looser form may be lower in it) and with the slab scaled to its own lattice, at 510 eV (570 for vdW-DF2). The free adsorbate is in a box, at Γ with 0.01 eV of smearing, relaxed from a conformer that the learned potential OrbMol chose. The DFT code's cutoffs are the middle of a smooth edge, and its single points have its search for lower electronic states. The slab's runs have no spin, though r²SCAN+rVV10 would lower the clean one's free energy at this smearing by 0.10 eV by making it magnetic, which is probably an artefact.", "slab": "The slab was cut from the bulk crystal, with 4 atomic layers. The lowest 2 are held at the bulk's places. Its cell has 64 Rh, and one adsorbate on one side, which is 1.01 per nm².", "search": "The learned potential PET-MAD with D3 and another learned potential proposed poses from 240 starts and 48 further moves. DFT took a few steps in 10 trials, and went on to relax 4. The search was for the whole molecule, and didn't look for its reactions, whose products may lie much lower. Starts were put in contact, so a barrier may lie between the gas and a structure here.", "known_errors": "Against 16 measured energies of NH₃ and small organic molecules on Cu, Ag, Au and Pt, r²SCAN+rVV10 failed our check. It missed them by 0.22 eV on average (31% of their mean), always binding too strongly, and changes between like cases by 0.22 eV (42%). The other methods' errors in the energies were 11% in rev-vdW-DF2, 34% in vdW-DF2 and 55% in RPBE (4 cases). None of those adsorbates had Si. Against the RPA on its own structures, on Cu, Ru, Mo and TiN, r²SCAN+rVV10 bound molecules more strongly by 0.42 eV on average (44%, in 38 cases), and atoms and radicals by 0.45 eV (12%, in 17). rev-vdW-DF2 did so by 21% and 13%. In 70 random cases, two searches that were at least as thorough as this one differed by over 0.05 eV in five (by up to 1.2 eV, or about 50%), and in a sixth only one of them found a minimum with the molecule whole. So a lower structure is missed in a few per cent or more. In 25 cases, 1.3 to 2 times the area moved the energy by 0.02 eV on average (1%), and 0.19 at most. On ten metallic faces two more held layers moved CO's and O's energies by 0.06 eV on average (2%), and by 0.13 at most.", "adsorption_energy_eV": {"r²SCAN+rVV10": -1.04, "rev-vdW-DF2": -0.82, "vdW-DF2": -0.65}, "agreement": "The 3 functionals agree on the sign. They span 0.39 eV, or 38% of r²SCAN+rVV10's value.", "log10_of_the_desorption_rate_per_s": {"about": "Only an estimate, which takes the binding energy for the barrier. Its prefactor of 1e16 per second is assumed, and could be off by two or three powers of ten. Each 0.1 eV of error in the energy is about another, and r²SCAN+rVV10 mostly binds too strongly, so the true rate is probably higher, and may lie outside the range. A reaction may come first.", "150 °C": {"r²SCAN+rVV10": 4, "range_over_the_functionals": [4, 8]}, "300 °C": {"r²SCAN+rVV10": 7, "range_over_the_functionals": [7, 10]}}, "in_r²SCAN+rVV10": {"geometry": {"about": "A bond here is a distance within 0.4 Å of the sum of two covalent radii, or 0.3 Å with H.", "binding": "Its O is bonded to 1 Rh of the surface.", "bonds_to_the_surface": {"adsorbate O (which had bonds to 1 H and 1 Si) to surface Rh": {"ang": [2.21], "bond_index_ICOBI": [0.2]}}, "height_of_its_lowest_O_over_the_outermost_Rh_ang": 2.27, "its_most_changed_bonds_free_and_adsorbed_ang": {"Si–O": [[1.657, 1.698]], "Si–C": [[1.867, 1.852], [1.867, 1.857], [1.858, 1.862]]}, "angles_free_and_adsorbed_deg": {"at its bonded O": [[117.7], [117.1]]}, "largest_move_in_the_slab_but_for_H_ang": {"Rh": 0.07}, "shortest_distance_to_its_periodic_images_ang": 5.84}, "parts_of_the_energy_eV": {"straining_the_slab": 0.03, "straining_the_adsorbate": 0.07, "between_its_periodic_images_without_the_slab": 0.0, "joining_the_two_in_those_shapes": -1.14}, "rVV10's_term_within_the_whole_eV": -0.48, "bader_charges_e": {"net_on_the_adsorbate's_atoms": 0.04, "at_its_closest_bonds_before_and_after": {"adsorbate O (which had bonds to 1 H and 1 Si)": [-1.43, -1.4], "surface Rh": [-0.06, 0.12]}}, "dipole_of_the_free_adsorbate_debye": 1.27, "work_function_clean_and_covered_eV": [5.23, 4.09], "d_band_centre_of_the_clean_site_from_the_fermi_level_eV": {"Rh": -1.91}, "structure": {"about": "In Å, from the slab's nearest atom, with z along the outward normal.", "cell_ang": [[10.714, 0.0, 0.0], [-5.357, 9.279, 0.0], [0.0, 0.0, 27.0]], "adsorbate": ["Si 0.85 -0.44 3.45", "C 0.00 0.08 5.02", "H 0.57 -0.23 5.89", "H -1.00 -0.36 5.09", "H -0.11 1.17 5.07", "C 2.52 0.35 3.29", "H 3.05 0.00 2.39", "H 3.15 0.10 4.15", "H 2.45 1.44 3.22", "C 0.93 -2.29 3.27", "H 1.45 -2.73 4.13", "H -0.06 -2.73 3.20", "H 1.50 -2.58 2.38", "O -0.17 0.09 2.20", "H -0.64 0.93 2.33"], "nearest_atoms_of_the_slab": ["Rh 0.00 0.00 0.00", "Rh 1.34 -2.33 -0.07", "Rh 2.69 0.00 -0.07", "Rh -1.35 2.34 -0.08", "Rh -2.70 0.00 -0.08", "Rh 5.36 0.00 -0.08", "Rh 2.68 -4.64 -0.08", "Rh 1.34 2.34 -0.08", "Rh 4.02 -2.32 -0.07", "Rh -1.35 -2.33 -0.08", "Rh 4.01 2.33 -0.07", "Rh -0.01 -4.64 -0.07"]}}, "as_the_other_functionals_relaxed_it": {"rev-vdW-DF2": {"lattice_longer_by_percent": 0.6, "bond_from_its_O_to_Rh_ang": 2.23}, "vdW-DF2": {"lattice_longer_by_percent": 4.3, "bond_from_its_O_to_Rh_ang": 2.37}}, "orbital_levels_from_the_vacuum_eV": {"about": "An empty level within 1.2 eV of the vacuum is left out.", "r²SCAN+rVV10": {"free_adsorbate": {"highest_filled": -6.87}}}, "runs_below": "They are those on the slab with its adsorbate, and any that ran out of memory. The references' had like inputs, and are left out with their warnings. The first steps were stopped after six on purpose, which the DFT code can call a failure.", "run_times": ["relaxations with a learned potential, and not DFT (79 atoms): 27 s on one shared H100.", "search for poses with the learned potential PET-MAD-S 1.6.0 and D3 (79 atoms): 1,137 s on 16 vCPUs (AMD EPYC).", "r²SCAN+rVV10 first steps from several poses in the DFT code, 3 runs (79 atoms): 991 to 2,746 s each on 8 vCPUs (Intel Xeon).", "r²SCAN+rVV10 relaxation, 4 runs (79 atoms): 153 to 1,540 s each on 8 vCPUs (Intel Xeon).", "r²SCAN+rVV10 single point (79 atoms): 575 s on 8 vCPUs (AMD EPYC).", "rev-vdW-DF2 relaxation (79 atoms): 1,043 s on 8 vCPUs (Intel Xeon).", "rev-vdW-DF2 single point (79 atoms): 140 s on 8 vCPUs (Intel Xeon).", "vdW-DF2 relaxation (79 atoms): 1,080 s on 8 vCPUs (Intel Xeon).", "vdW-DF2 single point (79 atoms): 95 s on 8 vCPUs (AMD EPYC)."]}